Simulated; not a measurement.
{"formula": "CsMn2InCl6", "space_group": "C2/c", "property": "Bader charges", "method": {"name": "r²SCAN+U+rVV10 (U = 1.7 eV on Mn), with Bader's analysis of the density", "program": "our DFT code", "known_error": "In our tests on over 100 crystals, our DFT code's and VASP's mean charges of an element differed by 0.01 e in the median, and by about 0.3 e at most, in perchlorates, where our DFT code's match a calculation with all the electrons."}, "notes": ["A Bader charge is not an oxidation state: in a salt it's usually smaller, and in an alloy it also counts how the atoms share the space.", "Our own script averages the atoms' charges, and gives any maximum of the density on a bond between two like atoms of a non-metal or metalloid to those atoms.", "The remaining notes are on the crystal's structure and ground state.", "In our tests on five chlorides and bromides, the gap in r²SCAN with a U was up to 1.5 eV too narrow.", "r²SCAN+U+rVV10 can choose the wrong magnetic order, or give one to a crystal that really has none."], "caution": "The crystal's structure or ground state is in some doubt; see the notes after the results.", "structure": {"cell": {"a": 14.219, "b": 12.052, "c": 7.258, "beta": 106.61}, "sites": [["Cs", "4e", 0, 0.204, 0.25], ["Mn", "8f", 0.223, 0.0843, 0.7607], ["In", "4e", 0, 0.6402, 0.25], ["Cl", "8f", 0.1075, 0.4465, 0.1536], ["Cl", "8f", 0.1327, 0.0266, -0.0163], ["Cl", "8f", 0.1982, 0.2722, 0.694]], "relaxed_in": "r²SCAN+U+rVV10 (U = 1.7 eV on Mn)", "starting_structure": "a calculated one from the Alexandria database"}, "values": {"mean_charges_e": {"Cs": 0.87, "Mn": 1.41, "In": 0.79, "Cl": -0.75}, "mean_basin_volumes_Å3": {"Cs": 38.2, "Mn": 14.1, "In": 31.1, "Cl": 33.3}}, "ground_state": {"method": "r²SCAN+U+rVV10", "program": "our DFT code", "energy_above_hull_meV_per_atom": 98, "magnetic_order": "antiferromagnetic"}, "notes_on_the_results": {"notes": ["The remaining notes are on the crystal's structure and ground state.", "The crystal's relaxation moved far from the starting structure."]}, "run_times": {"this_property": ["Our DFT code, r²SCAN+U+rVV10 single point with Bader charges (20 atoms, 75 k-points, spin-polarised): 2.1 min on 16 vCPUs (Intel Xeon)."]}}